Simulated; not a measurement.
{"fragment": "CF4", "formula": "CF4", "face": "Ir(100)", "about": "Part of a network of reactions for the thermal atomic layer deposition of Ir on itself. The slab was cut from the crystal at rev-vdW-DF2's lattice (a = 3.859 Å), and is 7.7 Å thick, with its lowest 60% of atoms held. In rev-vdW-DF2 its surface energy is 22% above that of the lowest face that was tried, (111). In rev-vdW-DF2's tests of this slab with Cl, CO and an adatom, a finer k-mesh than the energies' moved an energy of adsorption by up to 0.009 eV (0.5%), a wider cell (where the site was the same) by 0.02 eV (0.9%), and more held layers by 0.06 eV (3.3%), where the percentages are of those energies' mean size. This face is as it was cut. A real clean Ir(100) takes on a denser, nearly hexagonal top layer, which many adsorbates undo, and which wasn't calculated.", "method": "Plane-wave PAW DFT. rev-vdW-DF2 made the structures and vibrations, from starts that learned potentials proposed, and r²SCAN+rVV10, optB88-vdW and RPBE are single points on those structures. optB88-vdW is close kin to rev-vdW-DF2, so their agreement shows little, and RPBE has no dispersion, so it binds large fragments too weakly. A star marks what is adsorbed. Each fragment is alone in its cell on a clean face, where a film that grows is crowded and rough. Energies are electronic, with no zero-point energy unless they say so. The slab is Ir80, with its lowest 48 atoms held, in a cell of 1.19 nm² by 25 Å, with a dipole correction. Its k-mesh is 2×2 shifted for structures and 3×3 shifted for energies, which are extrapolated from a Gaussian smearing of 0.2 eV. Each energy had a search for lower electronic states. rev-vdW-DF2's also tested for a magnet, and the other methods have spin only where it found one. Free molecules and solids were relaxed in rev-vdW-DF2 too, in cells and meshes of their own, and each method has one cutoff for them and the slab. Atoms count as bonded within 1.22 times the sum of their covalent radii plus 0.1 Å, and hollows of different stacking aren't told apart. Wavenumbers are with the slab held still, so by the reduced mass the stretch of a bond to one of its atoms is too low, by up to about half where that atom is much the lighter.", "search": "The learned potential PET-MAD relaxed 112 starts, which were made by docking it at random sites. It then tried 96 changes to the lowest. Another learned potential relaxed 144 more starts. DFT relaxed 5 of the proposed structures.", "known_errors": ["Against 9 binding energies of H, O and small molecules on Ru, Rh and Ir, derived from measurements, the mean absolute error was 0.33 eV (29% of the mean size) in rev-vdW-DF2, 0.49 (43%) in r²SCAN+rVV10, 0.33 (29%) in optB88-vdW and 0.29 (25%) in RPBE. In rev-vdW-DF2, all of them were too strong. RPBE's error is mostly that of NH₃ and two alkanes, which it binds too weakly or not at all. In rev-vdW-DF2, 7 differences between them of over 0.2 eV (0.61 on average) were 25% off, and 100% had the right sign. So rev-vdW-DF2 missed our pass mark (0.2 eV and 25%, with differences under 50% off and 85% right in sign). Trends between faces are barely tested. No measured case had a halogen, a precursor or a large ligand, or was on Mo or a compound.", "A random 75 early fragments were searched again, about three times as hard and from another seed. In rev-vdW-DF2 that found a state over 0.1 eV lower (3% of a mean formation energy) in 6 of them, by at most 0.8 eV. The larger ones among them had had about 50 to 65 starts on PET-MAD, where later ones have 112."], "first_starts_that_became_something_else_on_PET-MAD": {"CF3* + F*": 2, "CF2* + 2 F*": 2}, "adsorption_energy_eV": {"reaction": "CF4(g) → CF4*", "rev-vdW-DF2": -0.15, "r²SCAN+rVV10": -0.24, "optB88-vdW": -0.22, "RPBE": 0.08, "range": "0.32 eV, 186% of their mean size (0.09 eV without RPBE)", "signs": "differ, but only by RPBE's"}, "formation_energy_eV": {"reaction": "4 HF(g) + CH4(g) → CF4* + 4 H2(g)", "rev-vdW-DF2": 2.36, "r²SCAN+rVV10": 2.29, "optB88-vdW": 2.23, "RPBE": 3.05, "range": "0.82 eV, 33% of their mean size (0.13 eV without RPBE)", "signs": "agree"}, "desorption": {"about": "Whole, by detailed balance with an ideal gas, assuming that every collision sticks with no barrier, on 15 sites a nm². It may react sooner. The adsorbate's atoms vibrate harmonically on a rigid slab, with imaginary modes and those under 50 cm⁻¹ raised to that, which understates the entropy of what is loosely bound.", "°C": [200, 300, 400], "rev-vdW-DF2_zero_point_change_on_adsorbing_eV": 0.02, "free_energy_of_adsorption_at_10_Pa_eV": {"rev-vdW-DF2": [0.89, 1.09, 1.29], "r²SCAN+rVV10": [0.8, 1.01, 1.21], "optB88-vdW": [0.82, 1.02, 1.22]}, "log10_rate_constant_per_s": {"rev-vdW-DF2": [13.4, 13.5, 13.5], "r²SCAN+rVV10": [12.5, 12.7, 12.9], "optB88-vdW": [12.7, 12.9, 13.0], "range": [0.9, 0.8, 0.6]}, "unbound_at_this_structure_or_too_weakly_bound_for_a_rate_in": ["RPBE"]}, "in_rev-vdW-DF2": {"bonded": "no bond to the slab", "bonds_to_the_slab_Å": "none, and the nearest contact is 3.52 Å", "own_bonds_Å": {"F1–C2": 1.34, "C2–F3": 1.34, "C2–F4": 1.33, "C2–F5": 1.34}, "bader_charge_e": -0.03, "bader_charges_e": {"F1": -0.63, "C2": 2.46, "F3": -0.63, "F4": -0.61, "F5": -0.63}, "work_function_eV": {"clean": 5.81, "with_it": 5.75}, "largest_move_of_a_slab_atom_Å": 0.0, "wavenumbers_cm-1": "7i 3 10 33 33 34 411 411 596 596 596 864 1167 1169 1187", "structure_Å": "F1 0.00 0.00 3.51; C2 1.11 0.60 3.95; F3 2.18 -0.06 3.49; F4 1.13 0.60 5.28; F5 1.14 1.86 3.50"}, "run_times": ["a search for a fragment's poses with the learned potential PET-MAD (85 atoms): 499 s on 16 vCPUs (Intel Xeon).", "relaxations with a learned potential, and not DFT (85 atoms): 20 s on one shared H100.", "rev-vdW-DF2 relaxation of a slab, 6 runs (80 to 85 atoms): 58 to 781 s each on 16 vCPUs (AMD EPYC, Intel Xeon).", "rev-vdW-DF2 single point on a slab, with a search for lower electronic states, 3 runs (80 to 85 atoms): 29 to 789 s each on 16 vCPUs (AMD EPYC, Intel Xeon).", "r²SCAN+rVV10 single point on a slab, with a search for lower electronic states, 2 runs (80 to 85 atoms): 174 to 193 s each on 16 vCPUs (AMD EPYC).", "optB88-vdW single point on a slab, with a search for lower electronic states, 2 runs (80 to 85 atoms): 49 to 135 s each on 16 vCPUs (AMD EPYC, Intel Xeon).", "RPBE single point on a slab, with a search for lower electronic states, 2 runs (80 to 85 atoms): 53 to 56 s each on 16 vCPUs (AMD EPYC).", "rev-vdW-DF2 force constants of an adsorbate by finite differences in the DFT code (85 atoms): 1,512 s on 16 vCPUs (Intel Xeon)."]}